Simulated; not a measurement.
{"formula": "La(SO4)Cl", "space_group": "P2_1/c", "property": "surface energy and band edges", "of": {"face": "(0 1 0)", "termination": "La, with O at 0.09 Å beneath it as cut"}, "method": {"name": "r²SCAN on a slab, with HSE06 for the band edges that are marked so", "program": "dft", "known_error": "In our tests on ten faces, ionisation energies were on average 0.4 eV off in HSE06 and 0.8 in r²SCAN, and up to 1.1 and 1.7 too low (MgO), and seven faces' affinities 0.3 and 0.4 eV off on average, and up to 0.9 and 1.2; the surface energy is untested."}, "notes": ["The band edges are the crystal's own, and leave out the face's states in the gap.", "The cut breaks 11.2 La–O (2.49 to 2.94 Å) and 3.7 La–Cl (2.94 Å) bonds per nm², for the two new faces together.", "The slab is bare and stoichiometric. A learned potential (PET-OMat) chose its cut and starting positions, from which r²SCAN relaxed it, with its middle held. A reconstruction may have been missed.", "The remaining notes are on the crystal's structure and ground state.", "The gap in r²SCAN is typically 20 to 30% too narrow, by our tests."], "structure": {"cell": {"a": 6.779, "b": 8.196, "c": 8.654, "beta": 114.05}, "sites": [["La", "4e", 0.1185, 0.1939, 0.2284], ["S", "4e", 0.2763, 0.5823, 0.0647], ["Cl", "4e", 0.231, 0.0348, 0.9709], ["O", "4e", 0.1312, 0.6826, 0.1156], ["O", "4e", 0.1763, 0.5854, 0.8739], ["O", "4e", 0.2841, 0.089, 0.6175], ["O", "4e", 0.4921, 0.6529, 0.1274]], "relaxed_in": "r²SCAN", "starting_structure": "a calculated one from the Materials Project", "slab": {"atoms": 84, "thickness_A": 24.6, "surface_cell": {"a": 6.78, "b": 8.55, "gamma": 112.4}}}, "values": {"surface_energy_J_per_m2": 0.57, "ionisation_energy_eV": 6.63, "electron_affinity_eV": 1.78, "ionisation_energy_hse06_eV": 7.23, "electron_affinity_hse06_eV": 0.73, "gap_at_face_eV": 4.6, "filled_surface_states_above_valence_top_eV": 0.13, "empty_surface_states_below_conduction_bottom_eV": 0.13, "tensile_surface_stress_averaged_over_directions_N_per_m": -0.9, "outer_atoms_move_out_from_slab_middle_A": {"La": -0.48}}, "ground_state": {"method": "r²SCAN", "program": "dft", "energy_above_hull_meV_per_atom": 0, "magnetic_order": "none"}, "notes_on_the_results": {"notes": ["Another cut of this face gives 0.63 J/m²."]}, "run_times": {"this_property": ["The learned potential PET-OMat, first guess at the structure, which DFT may not use (28 atoms): 8 s on 4 vCPUs (Intel Xeon).", "The learned potential PET-OMat, screening and relaxations of candidate slabs, 3 runs (at most 128 atoms): from 4.0 min (1 face) to 24 min (13 faces) on 16 vCPUs (AMD EPYC), summing to 33 min.", "r²SCAN relaxation in a fixed cell, 8 runs (cell with vacuum): from 28 s (56 atoms, 6 k-points, 9 steps) to 2.0 min (140 atoms, 4 k-points, 7 steps) on 16 vCPUs (AMD EPYC), summing to 7.0 min.", "r²SCAN single point, 11 runs (cell with vacuum): from 13 s (56 atoms, 4 k-points) to 43 s (140 atoms, 4 k-points) on 16 vCPUs (AMD EPYC), summing to 4.3 min.", "r²SCAN single point, 4 runs: from 19 s (28 atoms, 3×3×3 k-mesh) to 23 s (56 atoms, 4 k-points, cell with vacuum) on 4 vCPUs (AMD EPYC), summing to 86 s.", "r²SCAN single point with band energies, 4 runs (cell with vacuum): from 46 s (84 atoms, 9 k-points, bands at 16 k-points) to 2.6 min (140 atoms, 4 k-points, bands at 14 k-points) on 16 vCPUs, summing to 5.9 min.", "r²SCAN single point with band energies (28 atoms, 20 k-points, bands at 1 k-point): 13 s on 4 vCPUs (AMD EPYC).", "HSE06 single point with band energies (28 atoms, 20 k-points, bands at 4 k-points): 27 s on 16 vCPUs (AMD EPYC).", "HSE06 single point, 4 runs (4 k-points, cell with vacuum): from 38 s (56 atoms) to 2.9 min (84 atoms) on 16 vCPUs (AMD EPYC), summing to 5.4 min.", "Together these used 15 vCPU-hours.", "These runs were for 4 cuts of its faces together."]}}